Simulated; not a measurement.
{"formula": "Cs4RbReO6", "space_group": "C2/m", "property": "spin–orbit splittings at the band edges", "method": {"name": "r²SCAN with spin–orbit coupling", "program": "dft", "known_error": "In our tests on 11 semiconductors with no atom heavier than tellurium, r²SCAN's split-off energies were typically 5% under the measured ones (in Carrier and Wei, arXiv:cond-mat/0403409), while its gaps are usually too narrow, and its spin splittings have had only one test against measurement (Sakano et al., arXiv:1205.3005)."}, "notes": ["The bands, and so the gap, were made self-consistent with spin–orbit coupling, with no atom moved.", "The crystal has an inversion, which with time reversal keeps every level twofold, so no band's spins are split.", "Coordinates of k are in the reciprocal axes of the conventional cell.", "The remaining notes are on the crystal's structure and ground state.", "The gap in r²SCAN is typically 20 to 30% too narrow, by our tests."], "structure": {"cell": {"a": 6.897, "b": 12.053, "c": 6.65, "beta": 111.91}, "sites": [["Cs", "4g", 0, 0.3353, 0], ["Cs", "4h", 0, 0.1669, 0.5], ["Rb", "2a", 0, 0, 0], ["Re", "2d", 0, 0.5, 0.5], ["O", "4i", 0.337, 0, 0.6764], ["O", "8j", 0.1758, 0.3892, 0.6801]], "relaxed_in": "r²SCAN", "starting_structure": "a calculated one from the Open Quantum Materials Database"}, "values": {"r²SCAN_gap_without_the_coupling_eV": 2.64, "r²SCAN_gap_with_the_coupling_eV": 2.6, "valence_top_at": "near k = (0.11, 0, 0.31)", "conduction_bottom_at": "zone-boundary point k = (0, 1, 0)", "valence_spin_splitting_meV": 0, "valence_spin_splitting_coefficient_α_eV_Å": 0, "conduction_spin_splitting_meV": 0, "conduction_spin_splitting_coefficient_α_eV_Å": 0}, "ground_state": {"method": "r²SCAN", "program": "dft", "energy_above_hull_meV_per_atom": 5, "magnetic_order": "none"}, "notes_on_the_results": {"notes": ["Without the coupling, neither edge is a threefold level that lies clear of the other bands, so no split-off energy is given."]}, "run_times": {"this_property": ["r²SCAN+SOC single point with band energies (12 atoms, 36 k-points, with a search for the band edges over many further k-points): 22 s on 16 vCPUs (Intel Xeon)."]}}